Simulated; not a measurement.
{"formula": "LaPS4", "space_group": "P2_1/m", "property": "spin–orbit splittings at the band edges", "method": {"name": "r²SCAN with spin–orbit coupling", "program": "dft", "known_error": "In our tests on 11 semiconductors with no atom heavier than tellurium, r²SCAN's split-off energies were typically 5% under the measured ones (in Carrier and Wei, arXiv:cond-mat/0403409), while its gaps are usually too narrow, and its spin splittings have had only one test against measurement (Sakano et al., arXiv:1205.3005)."}, "notes": ["The bands, and so the gap, were made self-consistent with spin–orbit coupling, with no atom moved.", "The crystal has an inversion, which with time reversal keeps every level twofold, so no band's spins are split.", "Coordinates of k are in the reciprocal axes of the conventional cell.", "The remaining notes are on the crystal's structure and ground state.", "The gap in r²SCAN+rVV10 is typically 20 to 30% too narrow, by our tests."], "caution": "The crystal's structure or ground state is in some doubt; see the notes after the results.", "values": {"r²SCAN_gap_without_the_coupling_eV": 2.47, "r²SCAN_gap_with_the_coupling_eV": 2.47, "valence_top_at": "near k = (0.17, 0, −0.46)", "conduction_bottom_at": "zone-boundary point k = (0.5, 0, −0.5)", "valence_spin_splitting_meV": 0, "valence_spin_splitting_coefficient_α_eV_Å": 0, "conduction_spin_splitting_meV": 0, "conduction_spin_splitting_coefficient_α_eV_Å": 0}, "structure": {"cell": {"a": 6.738, "b": 6.466, "c": 6.928, "beta": 94.48}, "sites": [["La", "2e", 0.2197, 0.25, 0.4258], ["P", "2e", 0.7098, 0.25, 0.2837], ["S", "2e", 0.4617, 0.25, 0.1063], ["S", "2e", 0.6485, 0.25, 0.5735], ["S", "4f", 0.1118, -0.0003, 0.7601]], "relaxed_in": "r²SCAN+rVV10", "starting_structure": "a calculated one from the Open Quantum Materials Database"}, "ground_state": {"method": "r²SCAN+rVV10", "program": "dft", "energy_above_hull_meV_per_atom": 48, "magnetic_order": "none"}, "notes_on_the_results": {"notes": ["Without the coupling, neither edge is a threefold level that lies clear of the other bands, so no split-off energy is given.", "The remaining notes are on the crystal's structure and ground state.", "The crystal lies 48 meV per atom above another structure of this formula, one from the Materials Project in space group I4_1/acd."]}, "run_times": {"this_property": ["r²SCAN single point, 2 runs (12 atoms): 7 s (36 k-points) and 12 s (128 k-points) on 4 vCPUs (AMD EPYC).", "r²SCAN single point with band energies (12 atoms, 36 k-points, bands at 84 k-points): 7 s on 16 vCPUs (AMD EPYC).", "r²SCAN single point with band energies, 2 runs (12 atoms, 36 k-points): 6 s (bands at 20 k-points) and 14 s (bands at 39 k-points) on 4 vCPUs (AMD EPYC).", "r²SCAN+SOC single point with band energies (12 atoms, 36 k-points, with a search for the band edges over many further k-points): 14 s on 16 vCPUs (AMD EPYC).", "Together these used 8.2 vCPU-minutes."]}}